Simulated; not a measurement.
{"material": "amorphous SiO₂/largely crystalline HfO₂ with an oxide layer of 50% Ba and 50% Nb", "family": "dipole layers between amorphous silica and largely crystalline hafnia", "design": {"dopant": "Ba", "codopant": "Nb", "share": 50}, "added_cations_1e14_per_cm2": {"Ba": 3.63, "Nb": 3.63}, "method": "Learned potentials made this structure. NEP89 quenched the two films, and PET-MAD relaxed them, and then, with every mass set to 25 u, melted the middle of the stack at 5000 K, held it at 3200 K for 4.5 ps, cooled it to 1400 K in 9 ps and then to 100 K, and relaxed it. r²SCAN at 500 eV (PAW, Γ point, dipole correction) then relaxed it for up to 12 steps, towards 0.12 eV/Å. Atoms tagged 0 stayed where the potentials put them, and those tagged 2 moved as one body. The undoped stacks' and crystalline oxides' values were calculated beforehand in the DFT code, with the same PAW files. A threshold shift is the vacuum step of a blank, which is the same stack with a layer of HfO₂, less this stack's.", "check_against_measurements": "This method missed its check: for six elements, differences between mean shifts were 0.32 V off, where 0.25 was allowed and predicting no change gives 0.44. That supports a large change's direction, and not its size. The other quantities are unchecked. No measured shift was compared for Ba. No measured shift was compared for Nb.", "limits": "There is no silicon channel, gate metal or fixed charge, and the layer was put at the interface by hand. The potentials have no explicit long-range electrostatics. PET-MAD's energies favour large dipoles more than r²SCAN's do, so it probably exaggerates differences between layers. The slab's free faces can set its gap. The melt's height is fixed by an assumed volume for each oxide, which the added thickness mostly repeats.", "note": "This is one small glass. Its step scatters from glass to glass by 0.6 to 1.2 V, depending on the layer, so only the mean of many is a prediction. A state's shares are as the DFT code divides it among the atoms, and another division would give other shares.", "zero_of_the_shifts": "The blank only adds HfO₂ to HfO₂, which should shift nothing, yet its vacuum step lies 0.26 ± 0.05 V from that of the stack with no layer, for an unknown cause. So the zero of these shifts is unsure by about that much, and those from the blank were mostly more negative than the measured ones.", "threshold_shift_of_all_cells_V": {"mean": -0.804, "standard_error": 0.074, "cells": 128, "mean_from_the_stack_with_no_layer": -0.539}, "r2SCAN": {"vacuum_step_hafnia_less_silica_eV": -0.145, "slab_gap_eV": 3.25, "highest_filled_state_shares": {"O": 0.95, "Si": 0.0, "Hf": 0.04, "Nb": 0.01, "Ba": 0.01}, "lowest_empty_state_shares": {"O": 0.32, "Si": 0.0, "Hf": 0.05, "Nb": 0.62, "Ba": 0.01}, "threshold_shift_V": -1.38, "largest_force_left_eV_per_angstrom": 0.101, "dopants": {"Ba": {"effective_coordination_number": 5.17, "oxygen_bond_angstrom": 2.656, "share_of_its_oxygens_on_Si": 0.37, "share_of_its_oxygens_on_Hf": 0.63}, "Nb": {"effective_coordination_number": 5.45, "oxygen_bond_angstrom": 1.976, "share_of_its_oxygens_on_Si": 0.05, "share_of_its_oxygens_on_Hf": 0.85}}, "Si_O_Si_bridges": 46, "oxygens_on_one_Si": 4, "O_O_bonds": 0}, "structure_from_the_learned_potentials": {"cell_angstrom": [10.5, 10.5, 30.0], "elements": "O Si Si O O O Si O O O O Si O Si Si O Si Si O O O Si Si O O O O O O O O O Si O O O Si Si O O O Si O O O O Si O Si O Si O O O O Si O O Si Si O O Si Si O O Si O Si O O O Hf O O Hf O O Hf O O O Hf Hf Hf O O Hf O O Hf O O Hf O O O Hf O O O O O O Hf Hf O O O O O O O O O O O Hf Hf O O O O O O Hf Hf O O Hf O O Hf Hf Hf O O O O Hf O Hf Hf Hf O O Nb O O Ba O O O Nb O Ba Ba Nb O O O Nb Ba O O O", "tags": "1101111001111010111110111011011110010100000000110000011001111100100100001221221122211221221112221111111221112112122212211121221222112222211112211111111111111111111111", "positions_angstrom": [[1.44, 2.434, 9.744], [1.585, 7.971, 9.579], [0.545, 3.571, 9.006], [0.465, 2.837, 12.096], [0.016, 4.59, 10.119], [8.34, 3.029, 12.158], [7.026, 3.892, 11.751], [4.433, 6.752, 5.419], [5.133, 9.379, 5.915], [8.011, 9.395, 10.334], [4.856, 5.505, 9.666], [9.949, 5.991, 10.659], [9.639, 1.193, 13.469], [8.955, 9.348, 7.055], [4.665, 2.21, 11.245], [5.259, 4.156, 5.475], [9.287, 10.079, 13.53], [7.3, 8.948, 11.762], [10.471, 9.346, 12.669], [4.816, 2.463, 9.634], [9.693, 5.725, 12.245], [8.358, 6.497, 8.309], [1.557, 9.547, 12.221], [7.08, 5.27, 12.604], [9.429, 4.41, 18.517], [4.256, 7.725, 7.856], [8.592, 6.374, 9.893], [9.252, 9.542, 15.056], [6.817, 6.023, 8.233], [3.192, 2.639, 11.754], [7.82, 10.099, 12.827], [5.787, 8.582, 11.718], [5.724, 1.074, 9.425], [9.848, 2.943, 8.031], [9.446, 10.3, 8.269], [2.455, 8.963, 13.388], [4.066, 5.213, 5.853], [1.722, 2.113, 11.319], [5.896, 3.523, 7.885], [5.955, 1.586, 5.96], [10.474, 4.151, 5.742], [6.244, 3.152, 6.339], [1.408, 8.662, 8.092], [2.59, 8.597, 5.852], [10.284, 9.016, 6.13], [8.441, 7.936, 7.629], [8.333, 6.263, 13.043], [9.533, 1.073, 10.706], [6.064, 0.06, 6.573], [7.864, 3.404, 6.153], [1.165, 8.214, 6.559], [2.559, 4.74, 5.405], [1.379, 4.453, 7.908], [7.347, 1.238, 9.37], [1.697, 0.626, 11.869], [1.242, 4.994, 6.357], [0.971, 6.608, 6.388], [2.593, 6.697, 9.525], [9.553, 1.979, 12.048], [8.607, 0.23, 9.637], [5.24, 0.662, 10.99], [7.039, 4.139, 10.161], [9.262, 3.897, 6.817], [3.867, 6.323, 8.646], [2.019, 8.976, 10.745], [5.434, 0.229, 8.073], [4.122, 8.143, 6.258], [0.301, 7.275, 10.247], [6.134, 4.733, 8.946], [9.126, 5.378, 7.459], [7.634, 10.082, 6.416], [3.843, 5.244, 7.452], [2.891, 5.494, 16.858], [5.591, 7.768, 22.778], [5.59, 10.492, 22.585], [8.84, 4.768, 20.484], [9.09, 7.768, 22.777], [7.342, 5.282, 24.539], [2.182, 0.276, 20.433], [7.308, 6.428, 20.93], [9.093, 10.491, 22.585], [0.34, 2.841, 24.589], [9.091, 3.989, 24.166], [8.973, 0.224, 20.349], [5.708, 2.389, 20.043], [3.84, 5.283, 24.54], [9.089, 2.518, 22.777], [5.141, 7.826, 17.1], [3.84, 8.091, 24.592], [7.34, 2.84, 24.595], [8.364, 2.692, 17.656], [1.368, 6.354, 20.074], [4.226, 6.156, 18.319], [9.092, 9.238, 24.168], [0.341, 8.09, 24.591], [0.342, 0.033, 24.542], [0.312, 0.872, 21.01], [2.849, 7.8, 19.453], [5.77, 7.951, 19.407], [5.977, 9.452, 16.026], [7.587, 9.078, 20.713], [9.007, 1.784, 19.238], [4.037, 1.274, 20.99], [0.34, 5.283, 24.54], [2.091, 3.988, 24.166], [7.92, 9.707, 16.574], [8.016, 4.111, 16.152], [1.715, 7.097, 17.76], [7.34, 0.031, 24.542], [10.449, 2.503, 16.806], [3.165, 3.511, 16.468], [9.092, 5.242, 22.582], [3.836, 6.461, 20.921], [2.092, 10.491, 22.585], [5.591, 5.242, 22.583], [5.591, 2.517, 22.779], [7.178, 1.135, 20.994], [5.591, 3.989, 24.166], [7.34, 6.653, 23.066], [1.419, 9.243, 19.494], [7.749, 1.131, 16.548], [3.666, 9.218, 20.701], [2.091, 2.517, 22.777], [0.945, 5.28, 16.308], [3.841, 2.841, 24.592], [3.84, 1.402, 23.068], [5.508, 5.602, 20.075], [7.341, 8.09, 24.593], [2.09, 5.242, 22.583], [2.091, 9.238, 24.167], [9.421, 6.677, 19.708], [5.56, 0.502, 19.03], [0.34, 6.652, 23.065], [5.592, 9.239, 24.168], [0.339, 1.402, 23.067], [2.09, 7.769, 22.775], [3.841, 0.032, 24.543], [3.673, 8.874, 17.85], [0.235, 4.048, 20.873], [2.101, 4.549, 20.52], [7.057, 5.786, 18.46], [7.34, 1.403, 23.068], [3.84, 6.653, 23.065], [5.566, 9.809, 20.557], [8.608, 6.179, 14.599], [7.015, 3.918, 20.557], [1.733, 2.445, 17.356], [2.316, 0.965, 16.465], [6.125, 6.347, 15.788], [1.638, 9.016, 16.018], [7.271, 7.932, 17.412], [8.12, 7.691, 12.405], [2.107, 1.832, 19.083], [0.236, 5.918, 18.211], [6.396, 2.864, 18.22], [10.222, 3.994, 14.617], [4.43, 7.29, 13.167], [7.71, 5.895, 16.573], [4.283, 3.93, 20.16], [8.766, 9.494, 18.572], [9.446, 6.763, 17.091], [7.814, 7.756, 19.323], [5.009, 1.339, 16.597], [5.677, 3.086, 12.168], [1.763, 4.446, 18.49], [3.646, 7.006, 15.764]]}, "structure_after_r2SCAN": {"cell_angstrom": [10.5, 10.5, 30.0], "elements": "O Si Si O O O Si O O O O Si O Si Si O Si Si O O O Si Si O O O O O O O O O Si O O O Si Si O O O Si O O O O Si O Si O Si O O O O Si O O Si Si O O Si Si O O Si O Si O O O Hf O O Hf O O Hf O O O Hf Hf Hf O O Hf O O Hf O O Hf O O O Hf O O O O O O Hf Hf O O O O O O O O O O O Hf Hf O O O O O O Hf Hf O O Hf O O Hf Hf Hf O O O O Hf O Hf Hf Hf O O Nb O O Ba O O O Nb O Ba Ba Nb O O O Nb Ba O O O", "tags": "1101111001111010111110111011011110010100000000110000011001111100100100001221221122211221221112221111111221112112122212211121221222112222211112211111111111111111111111", "positions_angstrom": [[1.466, 2.436, 9.714], [1.6, 7.979, 9.569], [0.545, 3.571, 9.006], [0.5, 2.834, 12.044], [0.032, 4.603, 10.102], [8.375, 3.016, 12.113], [7.073, 3.9, 11.732], [4.433, 6.752, 5.419], [5.133, 9.379, 5.915], [8.046, 9.38, 10.305], [4.855, 5.5, 9.66], [9.971, 6.006, 10.636], [9.706, 1.187, 13.42], [8.955, 9.348, 7.055], [4.691, 2.236, 11.229], [5.259, 4.156, 5.475], [9.368, 10.073, 13.464], [7.343, 8.945, 11.738], [10.55, 9.364, 12.583], [4.826, 2.456, 9.613], [9.749, 5.731, 12.213], [8.358, 6.497, 8.309], [1.645, 9.552, 12.173], [7.151, 5.276, 12.576], [9.45, 4.41, 18.322], [4.256, 7.725, 7.856], [8.607, 6.384, 9.885], [9.353, 9.502, 14.97], [6.817, 6.023, 8.233], [3.222, 2.696, 11.718], [7.891, 10.106, 12.776], [5.834, 8.587, 11.671], [5.732, 1.062, 9.434], [9.848, 2.943, 8.031], [9.446, 10.3, 8.269], [2.544, 8.921, 13.308], [4.066, 5.213, 5.853], [1.765, 2.118, 11.29], [5.896, 3.523, 7.885], [5.955, 1.586, 5.96], [10.474, 4.151, 5.742], [6.244, 3.152, 6.339], [1.408, 8.662, 8.092], [2.59, 8.597, 5.852], [10.284, 9.016, 6.13], [8.441, 7.936, 7.629], [8.404, 6.273, 13.019], [9.567, 1.07, 10.668], [6.064, 0.06, 6.573], [7.864, 3.404, 6.153], [1.165, 8.214, 6.559], [2.559, 4.74, 5.405], [1.379, 4.453, 7.908], [7.352, 1.226, 9.366], [1.804, 0.642, 11.856], [1.242, 4.994, 6.357], [0.971, 6.608, 6.388], [2.584, 6.688, 9.504], [9.592, 1.974, 12.009], [8.62, 0.226, 9.632], [5.255, 0.683, 11.007], [7.059, 4.139, 10.139], [9.262, 3.897, 6.817], [3.867, 6.323, 8.646], [2.067, 9.018, 10.676], [5.434, 0.229, 8.073], [4.122, 8.143, 6.258], [0.318, 7.294, 10.243], [6.134, 4.733, 8.946], [9.126, 5.378, 7.459], [7.634, 10.082, 6.416], [3.843, 5.244, 7.452], [2.96, 5.416, 16.74], [5.62, 7.758, 22.611], [5.619, 10.481, 22.418], [8.876, 4.714, 20.329], [9.12, 7.758, 22.61], [7.372, 5.272, 24.373], [2.222, 0.223, 20.256], [7.348, 6.409, 20.786], [9.122, 10.481, 22.418], [0.369, 2.831, 24.423], [9.12, 3.979, 24.0], [9.005, 0.237, 20.186], [5.734, 2.35, 19.865], [3.869, 5.272, 24.373], [9.118, 2.507, 22.61], [5.221, 7.751, 16.978], [3.869, 8.08, 24.425], [7.37, 2.83, 24.428], [8.37, 2.647, 17.485], [1.429, 6.352, 19.896], [4.297, 6.121, 18.182], [9.121, 9.228, 24.001], [0.371, 8.08, 24.424], [0.371, 0.022, 24.375], [0.355, 0.849, 20.82], [2.912, 7.777, 19.278], [5.824, 7.913, 19.274], [6.066, 9.361, 15.872], [7.64, 9.061, 20.579], [8.982, 1.849, 19.145], [4.077, 1.242, 20.81], [0.369, 5.272, 24.373], [2.121, 3.978, 23.999], [7.981, 9.658, 16.459], [8.062, 4.078, 15.993], [1.797, 7.024, 17.589], [7.37, 0.021, 24.375], [10.444, 2.443, 16.681], [3.223, 3.455, 16.316], [9.122, 5.232, 22.415], [3.85, 6.414, 20.76], [2.121, 10.481, 22.418], [5.621, 5.232, 22.417], [5.621, 2.507, 22.612], [7.186, 1.107, 20.835], [5.621, 3.978, 24.0], [7.37, 6.643, 22.899], [1.472, 9.198, 19.296], [7.784, 1.074, 16.4], [3.709, 9.181, 20.532], [2.121, 2.506, 22.61], [1.009, 5.194, 16.189], [3.87, 2.831, 24.426], [3.87, 1.392, 22.901], [5.556, 5.56, 19.949], [7.371, 8.08, 24.427], [2.119, 5.232, 22.416], [2.12, 9.228, 24.0], [9.472, 6.628, 19.599], [5.62, 0.44, 18.868], [0.369, 6.642, 22.898], [5.621, 9.228, 24.001], [0.369, 1.392, 22.9], [2.12, 7.758, 22.608], [3.87, 0.022, 24.376], [3.751, 8.843, 17.661], [0.291, 4.082, 20.665], [2.192, 4.568, 20.382], [7.108, 5.759, 18.35], [7.369, 1.392, 22.901], [3.87, 6.643, 22.899], [5.613, 9.784, 20.416], [8.728, 6.195, 14.554], [7.025, 3.895, 20.389], [1.764, 2.386, 17.152], [2.289, 0.954, 16.158], [6.26, 6.326, 15.642], [1.658, 8.939, 15.91], [7.358, 7.893, 17.31], [8.172, 7.697, 12.383], [2.212, 1.674, 18.813], [0.308, 5.859, 18.112], [6.401, 2.828, 18.037], [10.257, 3.959, 14.545], [4.566, 7.234, 13.212], [7.818, 5.86, 16.49], [4.308, 3.901, 20.005], [8.828, 9.492, 18.442], [9.543, 6.769, 16.985], [7.876, 7.731, 19.212], [5.007, 1.2, 16.454], [5.708, 3.119, 12.136], [1.821, 4.377, 18.361], [3.739, 6.918, 15.638]]}, "run_times": ["melt and quench of 2 cells with the learned potential PET-MAD, 64 runs (166 atoms): 2,887 to 5,037 s each on 4 vCPUs (AMD EPYC, Intel Xeon).", "r²SCAN relaxation, 128 runs (166 atoms): 111 to 1,310 s each on 16 vCPUs (AMD EPYC, Intel Xeon).", "HSE06 single point, 4 runs (166 atoms): 377 to 458 s each on 16 vCPUs (AMD EPYC)."]}